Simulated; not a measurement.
{"material": "amorphous SiO₂/largely crystalline HfO₂ with an oxide layer of 75% Sr and 25% B", "family": "dipole layers between amorphous silica and largely crystalline hafnia", "design": {"dopant": "B", "codopant": "Sr", "share": 75}, "added_cations_1e14_per_cm2": {"B": 1.81, "Sr": 5.44}, "method": "Learned potentials made this structure. NEP89 quenched the two films, and PET-MAD relaxed them, and then, with every mass set to 25 u, melted the middle of the stack at 5000 K, held it at 3200 K for 4.5 ps, cooled it to 1400 K in 9 ps and then to 100 K, and relaxed it. r²SCAN at 500 eV (PAW, Γ point, dipole correction) then relaxed it for up to 12 steps, towards 0.12 eV/Å. Atoms tagged 0 stayed where the potentials put them, and those tagged 2 moved as one body. The undoped stacks' and crystalline oxides' values were calculated beforehand in the DFT code, with the same PAW files. A threshold shift is the vacuum step of a blank, which is the same stack with a layer of HfO₂, less this stack's.", "check_against_measurements": "This method missed its check: for six elements, differences between mean shifts were 0.32 V off, where 0.25 was allowed and predicting no change gives 0.44. That supports a large change's direction, and not its size. The other quantities are unchecked. No measured shift was compared for B. Measured with Sr alone, in other stacks: the most negative of five caps of unknown dose (Kirsch et al., Applied Physics Letters, 2008), whose shifts were 0.25 to 0.6 V in size (Sivasubramani et al., VLSI Symposium 2007).", "limits": "There is no silicon channel, gate metal or fixed charge, and the layer was put at the interface by hand. The potentials have no explicit long-range electrostatics. PET-MAD's energies favour large dipoles more than r²SCAN's do, so it probably exaggerates differences between layers. The slab's free faces can set its gap. The melt's height is fixed by an assumed volume for each oxide, which the added thickness mostly repeats.", "note": "This is one small glass. Its step scatters from glass to glass by 0.6 to 1.2 V, depending on the layer, so only the mean of many is a prediction. A state's shares are as the DFT code divides it among the atoms, and another division would give other shares.", "zero_of_the_shifts": "The blank only adds HfO₂ to HfO₂, which should shift nothing, yet its vacuum step lies 0.26 ± 0.05 V from that of the stack with no layer, for an unknown cause. So the zero of these shifts is unsure by about that much, and those from the blank were mostly more negative than the measured ones.", "threshold_shift_of_all_cells_V": {"mean": -0.932, "standard_error": 0.089, "cells": 127, "mean_from_the_stack_with_no_layer": -0.661}, "r2SCAN": {"vacuum_step_hafnia_less_silica_eV": -1.158, "slab_gap_eV": 4.006, "highest_filled_state_shares": {"O": 0.96, "Si": 0.0, "Hf": 0.04, "Sr": 0.0, "B": 0.0}, "lowest_empty_state_shares": {"O": 0.56, "Si": 0.01, "Hf": 0.34, "Sr": 0.08, "B": 0.01}, "threshold_shift_V": 0.16, "largest_force_left_eV_per_angstrom": 0.094, "dopants": {"B": {"effective_coordination_number": 3.48, "oxygen_bond_angstrom": 1.431, "share_of_its_oxygens_on_Si": 0.17, "share_of_its_oxygens_on_Hf": 0.67}, "Sr": {"effective_coordination_number": 5.43, "oxygen_bond_angstrom": 2.522, "share_of_its_oxygens_on_Si": 0.43, "share_of_its_oxygens_on_Hf": 0.61}}, "Si_O_Si_bridges": 44, "oxygens_on_one_Si": 8, "O_O_bonds": 0}, "structure_from_the_learned_potentials": {"cell_angstrom": [10.5, 10.5, 29.0], "elements": "O O Si Si Si Si O Si O O O Si O O O O O O O O Si Si Si Si O O O O O O O Si O O O O O O Si O Si O O O Si Si Si Si O O Si Si Si O O O Si O O O O O O Si Si Si O O O O O O Hf O O O Hf O Hf O O Hf Hf O Hf O O O O Hf O Hf Hf O O O O O O O O O O O O O O O O Hf O O Hf Hf O Hf O O O O Hf Hf Hf O Hf Hf Hf Hf O O O O O O Hf O O O O Hf Hf O O Hf O O Sr O O Sr B O O B Sr O Sr O O Sr Sr", "tags": "01000011111001110101001001000010001001101101101111101111101100010011000011211122222122212221112211222121211111121222211212121221121122211211212111111111111111111", "positions_angstrom": [[1.488, 1.186, 6.946], [3.997, 1.465, 10.002], [5.208, 3.607, 6.29], [2.001, 6.512, 8.511], [0.108, 1.765, 7.64], [2.524, 10.424, 6.72], [7.67, 5.612, 10.923], [6.807, 0.271, 12.193], [2.825, 3.27, 11.305], [1.794, 0.62, 10.716], [6.08, 1.656, 11.822], [10.142, 4.735, 7.94], [2.964, 9.984, 8.239], [7.994, 7.232, 13.004], [4.753, 9.445, 10.034], [7.667, 10.34, 10.915], [0.076, 7.246, 5.146], [6.14, 0.626, 16.014], [6.92, 10.474, 6.158], [7.584, 0.428, 13.613], [5.449, 0.636, 6.492], [6.545, 5.991, 6.431], [3.867, 4.532, 11.354], [3.738, 6.014, 6.155], [5.057, 3.62, 7.906], [6.48, 3.579, 9.829], [7.717, 6.801, 5.676], [5.443, 2.107, 5.813], [2.614, 6.814, 5.322], [1.752, 9.341, 5.788], [2.222, 7.119, 9.989], [5.653, 4.68, 8.969], [9.348, 0.839, 7.131], [1.266, 7.563, 7.515], [5.952, 7.448, 11.286], [9.539, 5.99, 7.12], [3.376, 6.123, 7.74], [3.543, 8.276, 12.034], [8.893, 4.54, 10.875], [9.103, 8.836, 6.261], [4.965, 8.709, 11.431], [0.086, 1.853, 9.261], [10.342, 3.314, 7.16], [10.052, 4.764, 11.946], [6.445, 3.165, 11.378], [9.23, 7.217, 6.075], [2.978, 1.634, 11.248], [7.23, 1.222, 15.008], [4.44, 5.154, 9.957], [9.255, 4.407, 9.296], [0.196, 0.821, 10.516], [4.172, 0.146, 9.117], [2.408, 7.164, 11.606], [8.052, 3.283, 11.666], [10.056, 9.936, 9.939], [1.157, 7.678, 12.439], [7.539, 7.105, 11.479], [7.96, 9.428, 8.355], [10.211, 1.149, 11.999], [8.47, 7.94, 10.45], [6.523, 4.466, 5.864], [3.907, 4.44, 5.727], [3.986, 0.092, 5.972], [8.526, 9.427, 9.873], [1.427, 7.761, 5.898], [8.323, 10.082, 6.929], [5.242, 4.019, 12.11], [3.041, 5.719, 12.091], [5.176, 6.732, 5.964], [1.083, 5.178, 8.551], [6.45, 5.825, 8.082], [5.37, 0.556, 8.112], [2.031, 10.378, 16.978], [0.494, 6.418, 17.055], [7.653, 4.348, 22.032], [8.881, 7.035, 15.832], [7.768, 9.771, 19.213], [9.362, 5.367, 20.239], [7.654, 8.129, 23.41], [0.658, 6.883, 21.829], [4.153, 4.354, 22.041], [5.904, 5.465, 22.315], [4.152, 8.132, 23.416], [9.286, 3.416, 17.858], [5.904, 0.221, 22.323], [0.654, 4.353, 22.041], [9.403, 1.584, 23.803], [7.507, 1.265, 18.578], [2.402, 1.588, 23.81], [4.153, 2.884, 23.434], [5.904, 1.586, 23.801], [2.314, 6.051, 17.936], [10.018, 8.303, 16.951], [1.599, 6.806, 19.555], [2.404, 9.281, 23.847], [2.403, 4.033, 23.854], [1.916, 4.133, 18.085], [8.732, 1.522, 15.564], [9.4, 4.029, 23.852], [0.656, 9.607, 22.031], [4.146, 1.635, 21.848], [2.517, 9.355, 20.249], [2.402, 6.838, 23.794], [3.125, 3.875, 15.343], [7.652, 1.631, 21.845], [9.442, 10.293, 20.213], [6.66, 2.668, 14.493], [6.146, 5.432, 20.173], [9.214, 7.935, 19.034], [7.823, 6.514, 19.71], [4.946, 3.174, 18.992], [4.141, 6.883, 21.83], [9.15, 1.436, 17.47], [0.655, 8.131, 23.415], [5.906, 9.276, 23.842], [2.404, 0.226, 22.328], [7.654, 9.603, 22.024], [3.482, 9.079, 17.598], [8.675, 9.838, 17.362], [4.152, 9.608, 22.031], [9.156, 5.069, 16.711], [0.653, 2.884, 23.435], [5.414, 1.574, 17.97], [9.405, 6.834, 23.783], [1.592, 2.962, 16.393], [9.403, 5.464, 22.315], [2.403, 5.471, 22.319], [4.267, 8.664, 19.354], [6.518, 8.18, 19.471], [5.906, 4.03, 23.853], [5.368, 4.674, 14.884], [0.697, 1.466, 17.68], [5.902, 6.836, 23.781], [0.655, 1.636, 21.848], [7.653, 2.882, 23.431], [0.122, 4.03, 15.526], [0.837, 9.196, 15.687], [9.402, 9.274, 23.84], [0.836, 9.273, 18.232], [5.473, 4.939, 18.363], [9.405, 0.22, 22.324], [4.158, 6.622, 18.831], [7.652, 6.877, 21.827], [0.691, 8.514, 20.072], [3.541, 1.359, 17.17], [1.792, 1.261, 15.275], [1.367, 10.084, 13.278], [3.283, 1.021, 12.677], [5.66, 9.677, 12.541], [10.222, 6.38, 13.683], [4.188, 4.69, 15.616], [5.451, 10.438, 19.299], [6.097, 3.401, 16.768], [6.512, 3.809, 15.436], [0.221, 3.332, 19.823], [7.767, 4.589, 15.344], [6.69, 6.845, 14.914], [4.118, 5.556, 16.675], [7.406, 5.68, 17.86], [4.238, 1.822, 14.6], [9.555, 2.83, 13.518]]}, "structure_after_r2SCAN": {"cell_angstrom": [10.5, 10.5, 29.0], "elements": "O O Si Si Si Si O Si O O O Si O O O O O O O O Si Si Si Si O O O O O O O Si O O O O O O Si O Si O O O Si Si Si Si O O Si Si Si O O O Si O O O O O O Si Si Si O O O O O O Hf O O O Hf O Hf O O Hf Hf O Hf O O O O Hf O Hf Hf O O O O O O O O O O O O O O O O Hf O O Hf Hf O Hf O O O O Hf Hf Hf O Hf Hf Hf Hf O O O O O O Hf O O O O Hf Hf O O Hf O O Sr O O Sr B O O B Sr O Sr O O Sr Sr", "tags": "01000011111001110101001001000010001001101101101111101111101100010011000011211122222122212221112211222121211111121222211212121221121122211211212111111111111111111", "positions_angstrom": [[1.488, 1.186, 6.946], [4.026, 1.518, 9.936], [5.208, 3.607, 6.29], [2.001, 6.512, 8.511], [0.108, 1.765, 7.64], [2.524, 10.424, 6.72], [7.688, 5.678, 10.941], [6.944, 0.312, 12.191], [2.837, 3.34, 11.247], [1.853, 0.661, 10.714], [6.2, 1.722, 11.928], [10.142, 4.735, 7.94], [2.964, 9.984, 8.239], [7.943, 7.328, 13.038], [4.754, 9.489, 10.058], [7.708, 10.424, 10.848], [0.076, 7.246, 5.146], [6.654, 0.776, 16.016], [6.92, 10.474, 6.158], [7.794, 0.406, 13.572], [5.449, 0.636, 6.492], [6.545, 5.991, 6.431], [3.894, 4.582, 11.356], [3.738, 6.014, 6.155], [5.057, 3.62, 7.906], [6.487, 3.597, 9.851], [7.717, 6.801, 5.676], [5.443, 2.107, 5.813], [2.614, 6.814, 5.322], [1.752, 9.341, 5.788], [2.264, 7.133, 9.976], [5.653, 4.68, 8.969], [9.348, 0.839, 7.131], [1.266, 7.563, 7.515], [5.98, 7.52, 11.226], [9.539, 5.99, 7.12], [3.376, 6.123, 7.74], [3.614, 8.327, 12.056], [8.913, 4.616, 10.833], [9.103, 8.836, 6.261], [5.024, 8.781, 11.453], [0.119, 1.871, 9.256], [10.342, 3.314, 7.16], [10.141, 4.89, 11.806], [6.514, 3.228, 11.412], [9.23, 7.217, 6.075], [3.035, 1.708, 11.192], [7.714, 1.297, 14.946], [4.473, 5.192, 9.965], [9.213, 4.432, 9.255], [0.248, 0.845, 10.515], [4.172, 0.146, 9.117], [2.474, 7.23, 11.589], [8.124, 3.371, 11.663], [10.103, 9.965, 9.923], [1.232, 7.811, 12.384], [7.537, 7.168, 11.504], [7.96, 9.428, 8.355], [10.282, 1.214, 11.991], [8.522, 7.998, 10.512], [6.523, 4.466, 5.864], [3.907, 4.44, 5.727], [3.986, 0.092, 5.972], [8.572, 9.456, 9.86], [1.427, 7.761, 5.898], [8.323, 10.082, 6.929], [5.249, 4.021, 12.132], [3.084, 5.78, 12.094], [5.176, 6.732, 5.964], [1.083, 5.178, 8.551], [6.45, 5.825, 8.082], [5.37, 0.556, 8.112], [2.648, 10.541, 16.91], [1.067, 6.552, 16.959], [8.349, 4.523, 21.908], [9.42, 7.232, 15.77], [8.412, 9.948, 19.158], [10.032, 5.522, 20.106], [8.35, 8.304, 23.286], [1.354, 7.057, 21.705], [4.85, 4.528, 21.917], [6.6, 5.639, 22.191], [4.848, 8.306, 23.292], [9.889, 3.575, 17.744], [6.6, 0.395, 22.199], [1.35, 4.527, 21.917], [10.099, 1.758, 23.679], [8.15, 1.43, 18.503], [3.099, 1.762, 23.686], [4.849, 3.058, 23.31], [6.6, 1.76, 23.677], [2.947, 6.258, 17.792], [10.627, 8.454, 16.876], [2.271, 7.033, 19.405], [3.1, 9.455, 23.723], [3.1, 4.207, 23.73], [2.533, 4.339, 17.927], [9.259, 1.533, 15.413], [10.096, 4.203, 23.728], [1.352, 9.781, 21.907], [4.842, 1.809, 21.724], [3.183, 9.59, 20.125], [3.098, 7.012, 23.67], [3.782, 3.958, 15.273], [8.348, 1.805, 21.722], [10.144, 10.433, 20.102], [7.23, 2.772, 14.427], [6.828, 5.571, 20.065], [9.868, 8.098, 18.949], [8.488, 6.666, 19.586], [5.511, 3.336, 18.926], [4.838, 7.057, 21.706], [9.734, 1.593, 17.33], [1.352, 8.305, 23.291], [6.602, 9.451, 23.718], [3.1, 0.401, 22.204], [8.35, 9.778, 21.9], [4.104, 9.154, 17.496], [9.299, 10.002, 17.297], [4.848, 9.782, 21.907], [9.794, 5.219, 16.609], [1.349, 3.058, 23.311], [6.008, 1.734, 17.912], [10.101, 7.008, 23.659], [2.179, 3.122, 16.276], [10.1, 5.638, 22.191], [3.099, 5.645, 22.195], [4.917, 8.808, 19.258], [7.165, 8.33, 19.328], [6.603, 4.204, 23.729], [6.005, 4.796, 14.794], [1.28, 1.64, 17.587], [6.598, 7.01, 23.657], [1.351, 1.81, 21.724], [8.35, 3.056, 23.307], [0.698, 4.14, 15.393], [1.419, 9.364, 15.624], [10.098, 9.448, 23.716], [1.46, 9.446, 18.136], [6.09, 5.076, 18.297], [10.101, 0.395, 22.2], [4.809, 6.741, 18.726], [8.348, 7.051, 21.703], [1.346, 8.726, 19.974], [4.142, 1.484, 17.156], [2.406, 1.397, 15.23], [1.611, 10.178, 13.281], [3.432, 1.138, 12.608], [5.756, 9.756, 12.535], [10.195, 6.562, 13.488], [4.821, 4.807, 15.515], [6.101, 10.588, 19.238], [6.731, 3.557, 16.7], [7.127, 3.942, 15.353], [0.926, 3.482, 19.68], [8.399, 4.707, 15.226], [7.07, 7.026, 15.265], [4.745, 5.739, 16.522], [8.021, 5.852, 17.729], [4.739, 1.908, 14.365], [9.861, 3.042, 13.444]]}, "run_times": ["melt and quench of 2 cells with the learned potential PET-MAD, 64 runs (161 atoms): 2,542 to 6,473 s each on 4 vCPUs (AMD EPYC, Intel Xeon).", "r²SCAN relaxation, 127 runs (161 atoms): 115 to 875 s each on 16 vCPUs (AMD EPYC, Intel Xeon).", "HSE06 single point, 4 runs (161 atoms): 391 to 465 s each on 16 vCPUs (AMD EPYC)."]}